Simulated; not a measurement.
{"material": "amorphous AlTaO₄ on InGaSb₂", "family": "amorphous insulators on silicon, germanium and other cubic channels", "design": {"channel": "InGaSb2", "host": "Ta", "guest": "Al", "share": 0.5, "nitrogen": 0}, "what": "one cell of amorphous AlTaO₄", "formula": "Al18Ta18O72", "method": "Quenched from the melt with the learned potential PET-MAD, which also gave the vibrations, and relaxed with its cell in r²SCAN (our DFT code). The gap with vibrations is from one snapshot, so its difference from the gap at rest is noisy. A gap is at Γ. It passes over one filled level for every 20 anions, and up to as many empty ones that are spread over fewer than ten atoms. The optical permittivity is from r²SCAN in VASP.", "check_against_measurements": {"summary": "This method failed its check, against internal photoemission from one group on 12 channels and photoemission from seven groups on silicon. Between channels, a change in the insulator's conduction edge over the channel's valence edge was 0.68 eV off (root mean square), where 0.5 was allowed and predicting no change gives 0.70. A change of insulator was 0.69 eV off for electrons, against 0.64, and 0.87 for holes, against 0.92. Without silica, both were about twice as far off as predicting no change. Against internal photoemission, the conduction edges of insulators other than silica lay 0.5 eV too low on silicon, on average, and 0.5 eV too high on germanium. Barriers for holes were 0.7 eV too high on average, and Al₂O₃'s and HfO₂'s on silicon 0.9 to 2.3 eV too high. Nine of the alloy channels weren't compared, SiGe among them. The channel's gap, which the barrier for electrons subtracts, is unchecked, as are the density, the permittivity and the bonds.", "properties": {}}, "caveats": ["By our own rule, a cell is partly crystallised if its cations' strongest Bragg peak is over half a perfect crystal's. Glassy ones have 0.15 to 0.4 of it, and some lie between.", "The hybrid's gaps of these glasses can miss those of real films by about 2 eV either way. Silica's is 9.9 eV against a measured 8.9 (Afanas'ev and Stesmans, 2000)."], "quench_ps": 14.1, "partly_crystallised": false, "density_g_cm3": 5.511, "optical_permittivity_zz": 3.371, "gap_ev": {"r2scan": 3.947, "hse06": 5.092, "dielectric_dependent_pbe0": 6.317, "dielectric_dependent_pbe0_with_vibrations": 6.122}, "cations": {"Al": {"anions_around": 4.556, "median_bond_angstrom": 1.811}, "Ta": {"anions_around": 5.778, "median_bond_angstrom": 1.979}}, "largest_force_left_ev_angstrom": 0.009, "structure_from_learned_potential": {"lattice_angstrom": [[11.368, 0.0, 0.0], [0.0, 11.368, 0.0], [0.0, 0.0, 11.368]], "sites_fractional": [["Al", 0.2329, 0.3849, 0.2428], ["O", 0.0892, 0.3075, 0.7207], ["O", 0.154, 0.1205, 0.8933], ["Al", 0.7855, 0.6353, 0.7388], ["O", 0.2635, 0.9836, 0.6894], ["O", 0.9653, 0.4193, 0.4448], ["O", 0.5838, 0.1002, 0.0261], ["Ta", 0.0706, 0.2685, 0.8876], ["O", 0.7435, 0.1583, 0.6186], ["O", 0.7457, 0.0424, 0.1476], ["O", 0.9684, 0.1963, 0.5121], ["O", 0.6506, 0.8191, 0.4512], ["O", 0.0231, 0.3944, 0.9955], ["O", 0.5205, 0.2012, 0.7037], ["Ta", 0.6009, 0.1207, 0.5312], ["Al", 0.5186, 0.3609, 0.7025], ["Ta", 0.2783, 0.9532, 0.4994], ["O", 0.3093, 0.2765, 0.3291], ["Al", 0.7602, 0.848, 0.8274], ["Ta", 0.3325, 0.2414, 0.4865], ["O", 0.5502, 0.6432, 0.5484], ["Al", 0.7095, 0.0132, 0.9843], ["Ta", 0.8416, 0.1105, 0.7389], ["O", 0.6206, 0.4198, 0.6011], ["O", 0.4473, 0.0505, 0.8427], ["O", 0.8084, 0.3162, 0.024], ["O", 0.5072, 0.254, 0.4535], ["Ta", 0.0482, 0.7534, 0.8443], ["O", 0.8213, 0.7869, 0.2081], ["O", 0.4016, 0.8431, 0.5248], ["O", 0.8324, 0.9516, 0.7364], ["O", 0.5189, 0.9137, 0.1919], ["Al", 0.4785, 0.8998, 0.8751], ["Al", 0.7571, 0.5156, 0.2362], ["O", 0.9933, 0.7345, 0.0292], ["Ta", 0.9453, 0.3171, 0.1362], ["O", 0.0783, 0.7784, 0.689], ["O", 0.2178, 0.3729, 0.8809], ["O", 0.0168, 0.1811, 0.0466], ["Ta", 0.887, 0.2764, 0.4004], ["Al", 0.0827, 0.0298, 0.0254], ["O", 0.7258, 0.2473, 0.4243], ["Al", 0.3835, 0.096, 0.7083], ["Ta", 0.5789, 0.0643, 0.2008], ["Ta", 0.1153, 0.4934, 0.4773], ["Ta", 0.7938, 0.8052, 0.3777], ["O", 0.0287, 0.0794, 0.6904], ["Al", 0.0393, 0.7772, 0.5394], ["O", 0.3855, 0.3737, 0.5872], ["O", 0.8776, 0.7363, 0.8146], ["Ta", 0.0302, 0.5682, 0.036], ["Ta", 0.5483, 0.8076, 0.6045], ["Al", 0.5504, 0.1761, 0.8839], ["O", 0.0684, 0.9225, 0.8917], ["Ta", 0.7082, 0.4265, 0.9613], ["O", 0.6327, 0.4588, 0.3497], ["O", 0.9194, 0.2316, 0.8321], ["O", 0.4414, 0.2676, 0.9696], ["O", 0.683, 0.7526, 0.7188], ["O", 0.1789, 0.3256, 0.5279], ["O", 0.3209, 0.3663, 0.117], ["O", 0.4145, 0.0869, 0.5439], ["O", 0.9274, 0.1805, 0.2624], ["O", 0.1857, 0.5195, 0.6341], ["O", 0.6292, 0.8997, 0.9026], ["O", 0.8252, 0.9054, 0.9684], ["O", 0.2041, 0.115, 0.4939], ["O", 0.3953, 0.556, 0.9884], ["O", 0.6121, 0.3408, 0.8549], ["O", 0.7679, 0.5333, 0.8553], ["Ta", 0.669, 0.5433, 0.5027], ["O", 0.2089, 0.7264, 0.9028], ["O", 0.5569, 0.2516, 0.2104], ["O", 0.8414, 0.9657, 0.3584], ["O", 0.7193, 0.1159, 0.8587], ["O", 0.2775, 0.2096, 0.6861], ["O", 0.6672, 0.5016, 0.1024], ["O", 0.0372, 0.5825, 0.8704], ["O", 0.8936, 0.7894, 0.5047], ["O", 0.4017, 0.4228, 0.7917], ["O", 0.3058, 0.7607, 0.1791], ["O", 0.0732, 0.6466, 0.4701], ["O", 0.3079, 0.9572, 0.333], ["O", 0.2138, 0.9845, 0.0924], ["O", 0.4634, 0.8199, 0.7447], ["O", 0.7674, 0.619, 0.3588], ["Al", 0.6022, 0.3104, 0.3448], ["Al", 0.1005, 0.1915, 0.5974], ["O", 0.8267, 0.3708, 0.257], ["O", 0.083, 0.3552, 0.2166], ["O", 0.2176, 0.4936, 0.3521], ["O", 0.1377, 0.8804, 0.487], ["Al", 0.3589, 0.4039, 0.9527], ["O", 0.7986, 0.573, 0.6003], ["Al", 0.422, 0.2463, 0.1232], ["Al", 0.8963, 0.8395, 0.088], ["Ta", 0.3113, 0.6903, 0.0252], ["Al", 0.8802, 0.0341, 0.2306], ["O", 0.3998, 0.8366, 0.9948], ["O", 0.1805, 0.5807, 0.0944], ["O", 0.9795, 0.9657, 0.1322], ["O", 0.9034, 0.5227, 0.1353], ["Al", 0.1365, 0.0106, 0.777], ["O", 0.4056, 0.0986, 0.1672], ["O", 0.6038, 0.0647, 0.3699], ["Ta", 0.2527, 0.3847, 0.7045], ["Ta", 0.3416, 0.9264, 0.1741], ["O", 0.5985, 0.9748, 0.6048]]}, "structure_after_r2scan": {"lattice_angstrom": [[11.605, -0.149, -0.061], [-0.149, 11.677, -0.137], [-0.061, -0.137, 10.888]], "sites_fractional": [["Al", 0.2323, 0.3828, 0.2515], ["O", 0.1043, 0.2986, 0.7144], ["O", 0.1477, 0.1203, 0.8946], ["Al", 0.7781, 0.6382, 0.7408], ["O", 0.2607, 0.9803, 0.6885], ["O", 0.9722, 0.4156, 0.4684], ["O", 0.6034, 0.1164, 0.0117], ["Ta", 0.0728, 0.2695, 0.8878], ["O", 0.735, 0.1455, 0.6261], ["O", 0.7447, 0.0435, 0.1488], ["O", 0.9564, 0.1928, 0.5277], ["O", 0.6529, 0.8156, 0.4586], ["O", 0.0284, 0.3977, 0.0011], ["O", 0.5154, 0.1975, 0.7117], ["Ta", 0.5949, 0.11, 0.5414], ["Al", 0.518, 0.356, 0.7024], ["Ta", 0.278, 0.947, 0.4928], ["O", 0.3183, 0.2658, 0.312], ["Al", 0.7582, 0.8538, 0.8142], ["Ta", 0.3341, 0.2299, 0.4831], ["O", 0.5366, 0.6405, 0.5412], ["Al", 0.7203, 0.0168, 0.9801], ["Ta", 0.8621, 0.0999, 0.7231], ["O", 0.6118, 0.4262, 0.6025], ["O", 0.4355, 0.0516, 0.8515], ["O", 0.8184, 0.3204, 0.0223], ["O", 0.5065, 0.2419, 0.4603], ["Ta", 0.0423, 0.7556, 0.8415], ["O", 0.82, 0.7873, 0.2063], ["O", 0.3954, 0.8388, 0.5172], ["O", 0.8321, 0.9455, 0.7101], ["O", 0.5204, 0.9285, 0.1808], ["Al", 0.4794, 0.9064, 0.8737], ["Al", 0.7609, 0.5129, 0.2372], ["O", 0.993, 0.7377, 0.0323], ["Ta", 0.9489, 0.317, 0.1402], ["O", 0.0811, 0.7847, 0.683], ["O", 0.2209, 0.3724, 0.8849], ["O", 0.0185, 0.1854, 0.0522], ["Ta", 0.8848, 0.2834, 0.4137], ["Al", 0.0791, 0.0349, 0.0284], ["O", 0.7288, 0.2637, 0.438], ["Al", 0.3765, 0.091, 0.7099], ["Ta", 0.5808, 0.0757, 0.1931], ["Ta", 0.1234, 0.4895, 0.4827], ["Ta", 0.7932, 0.807, 0.3782], ["O", 0.0372, 0.071, 0.6829], ["Al", 0.0471, 0.7704, 0.5265], ["O", 0.3878, 0.365, 0.5832], ["O", 0.8765, 0.741, 0.805], ["Ta", 0.0237, 0.573, 0.0357], ["Ta", 0.5381, 0.8005, 0.5998], ["Al", 0.5247, 0.1854, 0.8937], ["O", 0.0636, 0.9228, 0.8927], ["Ta", 0.7141, 0.4211, 0.9582], ["O", 0.6335, 0.4527, 0.3479], ["O", 0.933, 0.2434, 0.8138], ["O", 0.4322, 0.2724, 0.9841], ["O", 0.6757, 0.7486, 0.7207], ["O", 0.1848, 0.3157, 0.5151], ["O", 0.3186, 0.3778, 0.1235], ["O", 0.4092, 0.0794, 0.5433], ["O", 0.9188, 0.1847, 0.269], ["O", 0.1949, 0.5106, 0.6413], ["O", 0.6293, 0.9217, 0.8839], ["O", 0.8151, 0.8929, 0.9671], ["O", 0.2031, 0.1085, 0.4859], ["O", 0.3839, 0.563, 0.9919], ["O", 0.6096, 0.3323, 0.8595], ["O", 0.7645, 0.5341, 0.8552], ["Ta", 0.6589, 0.5477, 0.4998], ["O", 0.2015, 0.7305, 0.9004], ["O", 0.5526, 0.2512, 0.2187], ["O", 0.8401, 0.9648, 0.3667], ["O", 0.7929, 0.1017, 0.8741], ["O", 0.2843, 0.2057, 0.6825], ["O", 0.6678, 0.4899, 0.1028], ["O", 0.0267, 0.5877, 0.8639], ["O", 0.9036, 0.7794, 0.494], ["O", 0.4068, 0.4158, 0.798], ["O", 0.3003, 0.7737, 0.1809], ["O", 0.0806, 0.6364, 0.47], ["O", 0.3203, 0.968, 0.3277], ["O", 0.209, 0.9902, 0.0941], ["O", 0.4588, 0.8149, 0.7468], ["O", 0.7541, 0.6222, 0.3561], ["Al", 0.6028, 0.3088, 0.3599], ["Al", 0.1021, 0.186, 0.588], ["O", 0.8382, 0.3775, 0.2653], ["O", 0.0827, 0.3584, 0.2328], ["O", 0.235, 0.4904, 0.3632], ["O", 0.1419, 0.8703, 0.4659], ["Al", 0.3587, 0.4085, 0.9628], ["O", 0.7898, 0.5758, 0.5966], ["Al", 0.4076, 0.2533, 0.1477], ["Al", 0.8966, 0.8409, 0.0859], ["Ta", 0.3025, 0.6937, 0.0259], ["Al", 0.8752, 0.0382, 0.2373], ["O", 0.3939, 0.8443, 0.9923], ["O", 0.1727, 0.5924, 0.0955], ["O", 0.9721, 0.9725, 0.1328], ["O", 0.8984, 0.5334, 0.1371], ["Al", 0.1365, 0.0057, 0.7776], ["O", 0.4112, 0.1006, 0.1492], ["O", 0.6133, 0.0704, 0.3701], ["Ta", 0.26, 0.3764, 0.7048], ["Ta", 0.344, 0.9339, 0.1586], ["O", 0.5834, 0.9679, 0.6099]]}, "run_times": ["r²SCAN and HSE06 on the channel's crystal in our DFT code (8 atoms): 296 s on 16 vCPUs (Intel Xeon).", "melt, quench and vibrations of the glass with PET-MAD, 6 runs (108 atoms): 1,697 to 1,790 s each on 4 vCPUs (AMD EPYC).", "r²SCAN relaxation of the glass in our DFT code, 6 runs (108 atoms): 125 to 575 s each on 16 vCPUs (AMD EPYC).", "levels of the glass in our DFT code, once with HSE06 and twice with dielectric-dependent PBE0, 6 runs (108 atoms): 189 to 618 s each on 16 vCPUs (AMD EPYC, Intel Xeon).", "melt and quench of the insulator on the channel with PET-MAD, 10 runs (274 atoms): 667 to 1,857 s each on 16 vCPUs (AMD EPYC, Intel Xeon).", "r²SCAN relaxation of the stack in our DFT code, 10 runs (274 atoms): 377 to 624 s each on 16 vCPUs (AMD EPYC, Intel Xeon)."]}